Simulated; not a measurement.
{"material": "Rh(001) on Si₃N₄(0001) (α-silicon nitride structure)", "family": "metal films on covalent crystals", "design": {"metal": "Rh(001)", "substrate": "alpha-Si3N4(0001)"}, "interface": "Rh(001) on Si₃N₄(0001) (α-silicon nitride structure)", "metal_structure": "fcc", "model": "A clean film on a clean face, at 0 K. It is strained to a common cell with at least six of its atoms to a layer, and never to a smaller one or a multiple of that, even where the two lattices match, so it usually meets the face at many different sites. The work of adhesion is the work to part them, or twice the metal's surface energy if that is less. The contact angle follows from it by the Young–Dupré equation.", "method": "r²SCAN+rVV10 with PAW at 450 eV, in the DFT code. The learned potential PET-MAD searched for the face's reconstruction and the film's placing, and DFT relaxed the lowest that it found, with the ceramic's lower half held and the film's outer layers rigid. There is no dipole correction. Each material's crystal and surface energy, and an insulator's band edges, were calculated once beforehand, and aren't among this design's timed runs.", "check_against_measurements": {"summary": "This method failed its check. The work of adhesion was compared with published wetting, mostly read at second hand. Nearly all is of liquid drops, whose works were divided by 0.78, the median ratio of the liquids' measured tensions to the calculated surface energies. On 27 pairs, changes were 0.65 J/m² off, where 0.45 was allowed and predicting none gives 0.61, and the values were 0.7 J/m² too high on average, perhaps because the measured faces were oxidised. Changes of metal on one crystal were 0.44 off, against 0.70, and changes of crystal 0.92, against 0.36. The angle was not scored, and the height and the barrier are unchecked. Only six of the listed crystals were compared, and no film of Sb, Bi or a compound.", "properties": {}}, "work_of_adhesion_J_per_m2": 2.84, "work_to_part_J_per_m2": 2.84, "work_to_part_before_sides_relax_J_per_m2": 4.66, "work_to_part_by_PET_MAD_J_per_m2": 2.17, "given_back_as_sides_relax_J_per_m2": {"film": 0.15, "ceramic": 1.67}, "contact_angle_degrees": 94, "metal_surface_energy_J_per_m2": 3.08, "ceramic_surface_energy_mean_of_both_faces_J_per_m2": 2.71, "first_layer_above_highest_ceramic_atom_angstrom": 1.27, "first_layer_to_nearest_ceramic_atom": {"Rh–N": {"least_angstrom": 2.01, "mean_angstrom": 2.25, "film_atoms": 15, "film_atoms_near_the_least": 11, "near_means_within_angstrom": 0.35}, "Rh–Si": {"least_angstrom": 2.27, "mean_angstrom": 2.64, "film_atoms": 15, "film_atoms_near_the_least": 8, "near_means_within_angstrom": 0.35}}, "in_the_top_angstrom_of_a_cell_of_the_bare_face": "4 N and 3 Si", "area_angstrom2": 103.8, "film_principal_strains": [0.0012, -0.0366], "angle_as_laid_between_film_shortest_in_plane_bond_and_face_shortest_repeat_degrees": 0.0, "k_mesh": [3, 2, 1], "electron_barrier_with_HSE06_edges_eV": 3.99, "ceramic_HSE06_gap_on_its_mesh_eV": 6.14, "barrier_range_over_the_middle_atoms_eV": 0.53, "barrier_definition": "The bulk's HSE06 conduction edge, lined up on the electrostatic potential at the slab's middle atoms, less the slab's r²SCAN+rVV10 Fermi level. The range is the span of those atoms' line-ups. That span is between single sites of a thin, relaxed slab, and isn't the mean's error. In 173 test designs the innermost atoms alone moved the mean by at most about 0.25 eV.", "bulk_HSE06_and_r2SCAN_edges_seconds_on_16_CPUs": 224, "crystals": ["Si₃N₄ is indexed in P31c, with a = 7.742 Å, c = 5.614 Å, as DFT relaxed it. It started from the Materials Project's entry mp-2245, which PET-MAD relaxed first."], "structure_relaxed_by_PET_MAD": {"cell_angstrom": [[-3.871, 6.705, 0.0], [-11.613, -6.705, 0.0], [0.0, 0.0, 28.755]], "elements": ["N", "N", "N", "N", "N", "N", "Si", "Si", "Si", "Si", "Si", "Si", "N", "N", "N", "N", "Si", "Si", "Si", "Si", "Si", "Si", "N", "N", "N", "N", "N", "N", "N", "N", "N", "N", "N", "N", "Si", "Si", "Si", "Si", "Si", "Si", "N", "N", "N", "N", "Si", "Si", "Si", "Si", "Si", "Si", "N", "N", "N", "N", "N", "N", "N", "N", "N", "N", "N", "N", "Si", "Si", "Si", "Si", "Si", "Si", "N", "N", "N", "N", "Si", "Si", "Si", "Si", "Si", "Si", "N", "N", "N", "N", "N", "N", "N", "N", "N", "N", "N", "N", "Si", "Si", "Si", "Si", "Si", "Si", "N", "N", "N", "N", "Si", "Si", "Si", "Si", "Si", "Si", "N", "N", "N", "N", "N", "N", "Rh", "Rh", "Rh", "Rh", "Rh", "Rh", "Rh", "Rh", "Rh", "Rh", "Rh", "Rh", "Rh", "Rh", "Rh", "Rh", "Rh", "Rh", "Rh", "Rh", "Rh", "Rh", "Rh", "Rh", "Rh", "Rh", "Rh", "Rh", "Rh", "Rh", "Rh", "Rh", "Rh", "Rh", "Rh", "Rh", "Rh", "Rh", "Rh", "Rh", "Rh", "Rh", "Rh", "Rh", "Rh", "Rh", "Rh", "Rh", "Rh", "Rh", "Rh", "Rh", "Rh", "Rh", "Rh", "Rh", "Rh", "Rh", "Rh", "Rh"], "positions_angstrom": [[-5.569, 2.568, 6.002], [-9.44, -4.137, 6.002], [-2.764, 0.285, 5.84], [-10.506, 0.285, 5.84], [-2.72, 3.748, 5.825], [-6.591, -2.956, 5.825], [-1.308, 0.948, 6.092], [-9.05, 0.948, 6.092], [-4.232, 3.606, 6.315], [-8.103, -3.099, 6.315], [-6.131, 0.968, 6.135], [-10.002, -5.737, 6.135], [-11.434, -6.125, 5.5], [-7.563, 0.58, 5.5], [-3.931, -2.194, 6.773], [-11.673, -2.194, 6.773], [-5.474, -2.934, 7.065], [-13.216, -2.934, 7.065], [-3.62, -0.48, 7.026], [-11.362, -0.48, 7.026], [-6.5, 3.534, 7.199], [-10.371, -3.171, 7.199], [-5.12, 4.563, 7.389], [-8.992, -2.142, 7.389], [-8.894, 2.123, 7.353], [-12.765, -4.582, 7.353], [-5.298, 0.027, 7.271], [-13.04, 0.027, 7.271], [-6.613, 2.628, 8.675], [-10.484, -4.077, 8.675], [-6.037, -2.318, 8.635], [-13.779, -2.318, 8.635], [-2.866, -0.332, 8.647], [-10.608, -0.332, 8.647], [-8.056, 1.694, 8.775], [-11.927, -5.011, 8.775], [-6.098, -0.595, 8.722], [-13.84, -0.595, 8.722], [-5.188, 5.599, 8.76], [-9.059, -1.106, 8.76], [-15.472, -0.001, 8.706], [-7.729, -0.001, 8.706], [-3.873, 2.236, 9.574], [-7.744, -4.469, 9.574], [-3.649, 0.549, 9.915], [-11.391, 0.549, 9.915], [-2.522, 3.27, 9.915], [-6.393, -3.435, 9.915], [-5.442, 2.886, 9.915], [-9.313, -3.819, 9.915], [-1.242, 2.114, 10.137], [-8.985, 2.114, 10.137], [-5.29, 0.019, 10.137], [-13.032, 0.019, 10.137], [-5.081, 4.572, 10.137], [-8.952, -2.133, 10.137], [-6.03, 2.308, 11.456], [-9.936, -4.396, 11.429], [-2.858, 0.309, 11.46], [-10.587, 0.318, 11.426], [-2.718, 4.078, 11.442], [-6.576, -2.622, 11.47], [-1.325, 1.11, 11.554], [-9.065, 1.126, 11.562], [-4.19, 4.982, 11.591], [-8.055, -1.705, 11.574], [-6.106, 0.573, 11.566], [-13.873, 0.581, 11.549], [-0.014, -0.018, 11.571], [-7.745, 0.003, 11.564], [-7.702, 4.457, 12.456], [-11.606, -2.216, 12.35], [-5.418, -2.88, 12.757], [-13.158, -2.88, 12.686], [-3.638, -0.551, 12.762], [-11.414, -0.528, 12.679], [-6.364, 3.401, 12.77], [-10.28, -3.269, 12.697], [-5.053, 4.528, 13.035], [-8.993, -2.136, 12.953], [-8.994, 2.121, 12.96], [-12.795, -4.566, 12.906], [-5.294, -0.044, 12.951], [-13.035, 0.028, 12.933], [-6.632, 2.484, 14.222], [-10.486, -4.111, 14.22], [-5.955, -2.274, 14.329], [-13.729, -2.232, 14.2], [-2.739, -0.319, 14.254], [-10.597, -0.242, 14.171], [-8.108, 1.598, 14.358], [-11.931, -5.026, 14.349], [-6.129, -0.561, 14.404], [-13.816, -0.52, 14.39], [-5.118, 5.53, 14.468], [-9.143, -1.143, 14.38], [-3.837, 6.7, 14.44], [-7.797, -0.088, 14.391], [-3.858, 2.275, 14.851], [-11.568, 2.359, 15.009], [-2.984, 0.867, 15.492], [-11.326, 0.684, 15.434], [-2.651, 3.394, 15.418], [-6.305, -3.419, 15.585], [-5.463, 2.075, 15.433], [-9.304, -3.83, 15.481], [-1.512, 1.987, 15.554], [-8.968, 2.011, 15.801], [-5.483, 0.349, 15.7], [-12.957, 0.149, 15.739], [-5.033, 4.9, 16.131], [-9.286, -2.139, 15.765], [-24.056, -1.406, 17.527], [-21.779, -0.102, 17.529], [-19.422, 1.228, 17.636], [-17.089, 2.628, 17.553], [-26.345, -2.803, 17.492], [-22.799, -3.621, 17.668], [-20.493, -2.298, 17.591], [-18.068, -0.934, 17.356], [-15.814, 0.387, 17.613], [-25.168, -5.13, 17.311], [-25.506, 0.75, 17.294], [-23.203, 2.104, 17.482], [-20.964, 3.346, 17.341], [-18.709, 4.728, 17.233], [-27.851, -0.737, 17.505], [-25.935, -0.968, 19.375], [-23.61, 0.34, 19.421], [-21.341, 1.708, 19.405], [-18.972, 3.039, 19.425], [-16.633, 4.341, 19.419], [-24.661, -3.236, 19.463], [-22.31, -1.867, 19.456], [-19.962, -0.534, 19.452], [-17.644, 0.786, 19.468], [-15.282, 2.134, 19.425], [-23.378, -5.495, 19.422], [-21.032, -4.136, 19.467], [-18.708, -2.78, 19.443], [-16.393, -1.459, 19.457], [-14.076, -0.16, 19.453], [-24.125, -1.449, 21.361], [-21.802, -0.108, 21.361], [-19.479, 1.233, 21.361], [-17.157, 2.574, 21.361], [-26.447, -2.79, 21.361], [-22.834, -3.684, 21.361], [-20.512, -2.343, 21.361], [-18.189, -1.002, 21.361], [-15.866, 0.339, 21.361], [-25.157, -5.025, 21.361], [-25.415, 0.786, 21.361], [-23.092, 2.127, 21.361], [-20.77, 3.468, 21.361], [-18.447, 4.809, 21.361], [-27.738, -0.555, 21.361], [-25.931, -1.002, 23.255], [-23.608, 0.339, 23.255], [-21.286, 1.68, 23.255], [-18.963, 3.021, 23.255], [-16.641, 4.362, 23.255], [-24.641, -3.237, 23.255], [-22.318, -1.896, 23.255], [-19.996, -0.555, 23.255], [-17.673, 0.786, 23.255], [-15.35, 2.127, 23.255], [-23.35, -5.472, 23.255], [-21.028, -4.131, 23.255], [-18.705, -2.79, 23.255], [-16.382, -1.449, 23.255], [-14.06, -0.108, 23.255]]}, "structure_relaxed_by_DFT": {"cell_angstrom": [[-3.871, 6.705, 0.0], [-11.613, -6.705, 0.0], [0.0, 0.0, 28.755]], "elements": ["N", "N", "N", "N", "N", "N", "Si", "Si", "Si", "Si", "Si", "Si", "N", "N", "N", "N", "Si", "Si", "Si", "Si", "Si", "Si", "N", "N", "N", "N", "N", "N", "N", "N", "N", "N", "N", "N", "Si", "Si", "Si", "Si", "Si", "Si", "N", "N", "N", "N", "Si", "Si", "Si", "Si", "Si", "Si", "N", "N", "N", "N", "N", "N", "N", "N", "N", "N", "N", "N", "Si", "Si", "Si", "Si", "Si", "Si", "N", "N", "N", "N", "Si", "Si", "Si", "Si", "Si", "Si", "N", "N", "N", "N", "N", "N", "N", "N", "N", "N", "N", "N", "Si", "Si", "Si", "Si", "Si", "Si", "N", "N", "N", "N", "Si", "Si", "Si", "Si", "Si", "Si", "N", "N", "N", "N", "N", "N", "Rh", "Rh", "Rh", "Rh", "Rh", "Rh", "Rh", "Rh", "Rh", "Rh", "Rh", "Rh", "Rh", "Rh", "Rh", "Rh", "Rh", "Rh", "Rh", "Rh", "Rh", "Rh", "Rh", "Rh", "Rh", "Rh", "Rh", "Rh", "Rh", "Rh", "Rh", "Rh", "Rh", "Rh", "Rh", "Rh", "Rh", "Rh", "Rh", "Rh", "Rh", "Rh", "Rh", "Rh", "Rh", "Rh", "Rh", "Rh", "Rh", "Rh", "Rh", "Rh", "Rh", "Rh", "Rh", "Rh", "Rh", "Rh", "Rh", "Rh"], "positions_angstrom": [[-5.569, 2.568, 6.002], [-9.44, -4.137, 6.002], [-2.764, 0.285, 5.84], [-10.506, 0.285, 5.84], [-2.72, 3.748, 5.825], [-6.591, -2.956, 5.825], [-1.308, 0.948, 6.092], [-9.05, 0.948, 6.092], [-4.232, 3.606, 6.315], [-8.103, -3.099, 6.315], [-6.131, 0.968, 6.135], [-10.002, -5.737, 6.135], [-11.434, -6.125, 5.5], [-7.563, 0.58, 5.5], [-3.931, -2.194, 6.773], [-11.673, -2.194, 6.773], [-5.474, -2.934, 7.065], [-13.216, -2.934, 7.065], [-3.62, -0.48, 7.026], [-11.362, -0.48, 7.026], [-6.5, 3.534, 7.199], [-10.371, -3.171, 7.199], [-5.12, 4.563, 7.389], [-8.992, -2.142, 7.389], [-8.894, 2.123, 7.353], [-12.765, -4.582, 7.353], [-5.298, 0.027, 7.271], [-13.04, 0.027, 7.271], [-6.613, 2.628, 8.675], [-10.484, -4.077, 8.675], [-6.037, -2.318, 8.635], [-13.779, -2.318, 8.635], [-2.866, -0.332, 8.647], [-10.608, -0.332, 8.647], [-8.056, 1.694, 8.775], [-11.927, -5.011, 8.775], [-6.098, -0.595, 8.722], [-13.84, -0.595, 8.722], [-5.188, 5.599, 8.76], [-9.059, -1.106, 8.76], [-15.472, -0.001, 8.706], [-7.729, -0.001, 8.706], [-3.873, 2.236, 9.574], [-7.744, -4.469, 9.574], [-3.649, 0.549, 9.915], [-11.391, 0.549, 9.915], [-2.522, 3.27, 9.915], [-6.393, -3.435, 9.915], [-5.442, 2.886, 9.915], [-9.313, -3.819, 9.915], [-1.242, 2.114, 10.137], [-8.985, 2.114, 10.137], [-5.29, 0.019, 10.137], [-13.032, 0.019, 10.137], [-5.081, 4.572, 10.137], [-8.952, -2.133, 10.137], [-6.031, 2.309, 11.454], [-9.941, -4.394, 11.426], [-2.853, 0.308, 11.456], [-10.582, 0.314, 11.42], [-2.715, 4.084, 11.439], [-6.574, -2.617, 11.464], [-1.323, 1.113, 11.549], [-9.062, 1.125, 11.554], [-4.192, 4.983, 11.592], [-8.054, -1.702, 11.57], [-6.101, 0.575, 11.566], [-13.872, 0.583, 11.545], [-0.013, -0.016, 11.567], [-7.74, 0.005, 11.558], [-7.695, 4.457, 12.442], [-11.6, -2.206, 12.368], [-5.41, -2.879, 12.742], [-13.154, -2.874, 12.681], [-3.628, -0.555, 12.754], [-11.408, -0.514, 12.683], [-6.36, 3.401, 12.768], [-10.275, -3.267, 12.697], [-5.053, 4.53, 13.038], [-8.987, -2.136, 12.953], [-8.999, 2.122, 12.949], [-12.791, -4.56, 12.897], [-5.278, -0.032, 12.952], [-13.028, 0.039, 12.928], [-6.637, 2.485, 14.214], [-10.468, -4.132, 14.205], [-5.934, -2.268, 14.307], [-13.724, -2.226, 14.192], [-2.741, -0.328, 14.254], [-10.585, -0.191, 14.164], [-8.106, 1.587, 14.337], [-11.926, -5.031, 14.329], [-6.104, -0.55, 14.404], [-13.808, -0.513, 14.381], [-5.113, 5.53, 14.48], [-9.142, -1.131, 14.37], [-3.834, 6.698, 14.424], [-7.776, -0.097, 14.368], [-3.883, 2.293, 14.813], [-11.545, 2.416, 15.275], [-2.998, 0.898, 15.442], [-11.307, 0.666, 15.486], [-2.653, 3.396, 15.401], [-6.17, -3.353, 15.633], [-5.482, 2.108, 15.449], [-9.378, -3.817, 15.536], [-1.525, 1.981, 15.517], [-8.957, 1.963, 15.791], [-5.504, 0.372, 15.745], [-12.964, 0.167, 15.738], [-5.01, 4.946, 16.183], [-9.355, -2.121, 15.746], [-24.156, -1.506, 17.532], [-21.924, -0.239, 17.48], [-19.535, 1.077, 17.527], [-17.184, 2.465, 17.544], [-26.494, -2.872, 17.492], [-22.998, -3.811, 17.515], [-20.634, -2.425, 17.581], [-18.206, -1.092, 17.371], [-15.936, 0.209, 17.573], [-25.322, -5.212, 17.306], [-25.45, 0.689, 17.32], [-23.18, 2.07, 17.449], [-20.928, 3.33, 17.389], [-18.641, 4.646, 17.286], [-27.848, -0.739, 17.477], [-26.003, -1.062, 19.36], [-23.673, 0.246, 19.421], [-21.402, 1.598, 19.368], [-19.06, 2.898, 19.389], [-16.73, 4.25, 19.358], [-24.739, -3.352, 19.426], [-22.418, -2.0, 19.412], [-20.06, -0.655, 19.42], [-17.752, 0.665, 19.421], [-15.378, 2.005, 19.374], [-23.45, -5.589, 19.419], [-21.128, -4.244, 19.43], [-18.799, -2.895, 19.41], [-16.468, -1.57, 19.436], [-14.15, -0.246, 19.437], [-24.209, -1.557, 21.324], [-21.886, -0.216, 21.324], [-19.564, 1.125, 21.324], [-17.241, 2.466, 21.324], [-26.532, -2.898, 21.324], [-22.919, -3.792, 21.324], [-20.596, -2.451, 21.324], [-18.273, -1.11, 21.324], [-15.951, 0.231, 21.324], [-25.241, -5.133, 21.324], [-25.499, 0.678, 21.324], [-23.177, 2.019, 21.324], [-20.854, 3.36, 21.324], [-18.531, 4.701, 21.324], [-27.822, -0.663, 21.324], [-26.016, -1.11, 23.218], [-23.693, 0.231, 23.218], [-21.37, 1.572, 23.218], [-19.048, 2.913, 23.218], [-16.725, 4.254, 23.218], [-24.725, -3.345, 23.218], [-22.402, -2.004, 23.218], [-20.08, -0.663, 23.218], [-17.757, 0.678, 23.218], [-15.434, 2.019, 23.218], [-23.435, -5.58, 23.218], [-21.112, -4.239, 23.218], [-18.789, -2.898, 23.218], [-16.467, -1.557, 23.218], [-14.144, -0.216, 23.218]]}, "notes_on_the_results": {"warnings": ["The ceramic's top, from which the height is taken, is at its highest N, and 0.61 Å above the bare face's. Of the atoms in its outer 1 Å, 7 of 10 N have risen by 0.17 to 1.26 Å, 6 of 6 Si have risen by 0.40 to 0.63 Å and 2 of 10 N have sunk by 0.18 to 0.24 Å. The rest have kept their heights within 0.1 Å.", "Relaxed from where they part, the two sides would give 3.11 J/m². The work to part is less, since a side lies lower when it's relaxed as it was first made."]}, "run_times": ["search of a film's placings with PET-MAD (172 atoms): 277 s on 16 vCPUs (Intel Xeon).", "r²SCAN+rVV10 relaxation of a slab, 5 runs (60 to 172 atoms): 35 to 1,224 s each on 16 vCPUs (Intel Xeon).", "r²SCAN+rVV10 levels of a slab (172 atoms): 147 s on 16 vCPUs (Intel Xeon)."]}